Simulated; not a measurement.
{"property": "charge levels of a point defect", "host": "silicon", "formula": "Si", "space_group": "Fd-3m", "defect": "Pt on a site of Si", "symbol": "Pt_Si", "method": "The defects' values and the gaps are calculated by DFT, and not measured. The main ones are the hybrid HSE06's, with r²SCAN's beside them where those were obtained. The program is the DFT code, a plane-wave PAW code, at 420 eV, with one mean-value k-point in each supercell. In every functional the cell is held at r²SCAN's lattice, and the host's sites and the distances between them are r²SCAN's. At each charge r²SCAN relaxed many starts in the small cell (sites, bonds made or broken, spins and random moves), and the best of those in the main cell. HSE06 then relaxed the best few at the charges that might be stable, with further starts where a carrier might settle on one atom. In the main cell the lowest states' energies add r²SCAN's change from that k-point to a 2×2×2 mesh. Charged cells have Kumagai and Oba's correction (Phys. Rev. B 89, 195205), by our own code, with the static permittivity. Band edges are the perfect crystal's in the same functional, a hybrid's from a coarse mesh plus r²SCAN's change to a fine one, and they aren't shifted to the measured gap. As a check of the size, r²SCAN's lowest structures were relaxed again in the large cell. There is no spin–orbit coupling, dispersion term or vibrational energy. Each run's spin is collinear and fixed. Open shells with no net spin were tried only on dangling bonds in a covalent crystal, or where some moments had turned over by themselves. Holes on separate anions were mostly tried only with parallel spins, so their net spin is undecided.", "known_error": "Against 60 measured levels of pairs, most of them in Si and none a deep one in an oxide, this method's HSE06 missed by 0.09 eV on average and by at most 0.42, so close levels or spins may be in the wrong order, and 14 of the 60 came out metastable or at or beyond a band's edge. Against 18 measured binding energies HSE06 missed by 0.21 eV on average and by at most 0.74, nearly always binding too strongly. Other functionals' values weren't checked against measurements. Levels in wide-gap oxides and nitrides are probably less sure, since they move with the share of exact exchange. The large cell moved about 95% of r²SCAN's levels and bindings by 0.09 eV or less, though it tends to move a layered host's further. Searching 61 defects again, with three times the random moves, found a lower state in HSE06 for 5 of them, by 0.2 to 0.5 eV, and at 7 of 183 stable charges.", "definitions": "Each charge has the lowest sites, shape and spin that were found for it, so a level may join states on unlike sites. Levels are thermodynamic. Stable charges, structures and unlabelled values are HSE06's. A level at or just beyond an edge is of a localised state, and may lie inside the real gap, above all where HSE06's is too narrow. Another functional's values are for the same charges, from its own valence band, and may lie outside its own gap. They're left out where no such state was obtained in it, or its lowest isn't counted. A state isn't counted if a carrier has over 30% of its weight spread on the far half of the atoms, so shallow, hydrogen-like levels are missing, and such a donor or acceptor shows as charged across the gap. Nor is one in which the host breaks down at an extreme charge, by joining its anions with more holes than the parts bring or by further atoms leaving their sites, though most that have a milder charge's shape do count, as do most pairs with v_O at +2. Such states weren't searched in full. A state's energy is its cell's less the perfect cell's, with its electrons exchanged at the valence band's top and no reservoir for its atoms. Its nearest atoms are in Å from its middle. An atom's moment is the spin in its share of the cell, which can be a neighbour's dangling bond's. A small v is a vacancy.", "notes_with_values_in_HSE06_unless_they_name_another_method": ["Some of these results are doubtful; see the notes after them."], "band_gap_eV": {"HSE06": 1.14, "r2SCAN": 0.77}, "stable_charges_in_HSE06": [2, 1, 0, -1], "charge_transition_levels": [{"transition": "(+2/+1)", "above_valence_band_eV": {"HSE06": 0.05, "r2SCAN": -0.06, "r2SCAN_in_the_large_cell": -0.04}, "below_conduction_band_in_HSE06_eV": 1.09}, {"transition": "(+1/0)", "above_valence_band_eV": {"HSE06": 0.38, "r2SCAN": 0.27, "r2SCAN_in_the_large_cell": 0.26}, "below_conduction_band_in_HSE06_eV": 0.76}, {"transition": "(0/-1)", "above_valence_band_eV": {"HSE06": 0.84, "r2SCAN": 0.63, "r2SCAN_in_the_large_cell": 0.67}, "below_conduction_band_in_HSE06_eV": 0.3}], "states": [{"method": "HSE06, with r²SCAN's change to the finer mesh in its energy", "charge": 2, "stable_for_fermi_levels_eV": [0.0, 0.05], "net_spin_μB": 0, "structure": "One Pt lies on a 4-fold site of Si, with 4 Si at 2.37 to 2.38 Å.", "energy_eV": {"HSE06": -11888.686}, "of_which_Kumagai_Oba_correction_eV": 0.438, "nearest_atoms": ["Pt 0.00 0.00 0.00", "Si -1.37 -1.37 1.37", "Si 1.35 1.36 1.41", "Si -1.41 1.36 -1.35", "Si 1.36 -1.41 -1.36"]}, {"method": "HSE06, with r²SCAN's change to the finer mesh in its energy", "charge": 1, "stable_for_fermi_levels_eV": [0.05, 0.38], "net_spin_μB": 1, "structure": "One Pt lies on a 4-fold site of Si, with 4 Si at 2.36 to 2.37 Å. Its largest moments, in μB, are 0.24 on Si and 0.22 on Pt.", "energy_eV": {"HSE06": -11888.632}, "of_which_Kumagai_Oba_correction_eV": 0.129, "nearest_atoms": ["Pt 0.00 0.00 0.00", "Si -1.24 1.42 -1.42", "Si 1.42 1.41 1.25", "Si 1.41 -1.25 -1.41", "Si -1.36 -1.38 1.37"]}, {"method": "HSE06, with r²SCAN's change to the finer mesh in its energy", "charge": 0, "stable_for_fermi_levels_eV": [0.38, 0.84], "net_spin_μB": 0, "structure": "One Pt lies on a 4-fold site of Si, with 4 Si at 2.33 to 2.35 Å.", "energy_eV": {"HSE06": -11888.248}, "of_which_Kumagai_Oba_correction_eV": 0, "nearest_atoms": ["Pt 0.00 0.00 0.00", "Si -1.47 -1.47 -1.05", "Si -1.44 1.10 1.47", "Si 1.11 -1.44 1.47", "Si 1.38 1.38 -1.31"], "next_state_found": {"method": "HSE06, with r²SCAN's change to the finer mesh in its energy", "higher_by_eV": {"HSE06": 0.03}, "net_spin_μB": 2, "structure": "One Pt lies on a 4-fold site of Si, with 4 Si at 2.34 to 2.36 Å. Its largest moments, in μB, are 0.44 on Pt, 0.25 on Si, 0.21 on Si and 0.20 on Si."}}, {"method": "HSE06, with r²SCAN's change to the finer mesh in its energy", "charge": -1, "stable_for_fermi_levels_eV": [0.84, 1.14], "net_spin_μB": 3, "structure": "One Pt lies on a 4-fold site of Si, with 4 Si at 2.33 to 2.34 Å. Its largest moments, in μB, are 0.70 on Pt, 0.26 on Si, 0.26 on Si, 0.26 on Si and 0.25 on Si.", "energy_eV": {"HSE06": -11887.406}, "of_which_Kumagai_Oba_correction_eV": 0.061, "nearest_atoms": ["Pt 0.00 0.00 0.00", "Si 1.35 1.35 -1.35", "Si -1.34 -1.35 -1.36", "Si -1.34 1.36 1.35", "Si 1.36 -1.34 1.35"], "next_state_found": {"method": "HSE06, with r²SCAN's change to the finer mesh in its energy", "higher_by_eV": {"HSE06": 0.01}, "net_spin_μB": 1, "structure": "One Pt lies on a 4-fold site of Si, with 4 Si at 2.31 to 2.34 Å. Its largest moments, in μB, are 0.24 on Pt, 0.18 on Si and 0.12 on Si."}}, {"method": "HSE06, with r²SCAN's change to the finer mesh in its energy", "charge": -2, "stable_for_fermi_levels_eV": null, "net_spin_μB": 0, "structure": "One Pt lies on a 4-fold site of Si, with 4 Si at 2.30 to 2.32 Å.", "energy_eV": {"HSE06": -11886.148}, "of_which_Kumagai_Oba_correction_eV": 0.32}], "search": {"charges_tried": [-4, -3, -2, -1, 0, 1, 2, 3, 4], "r2SCAN_relaxations_in_the_small_cell": 391, "r2SCAN_relaxations_in_the_main_cell": 16, "HSE06_relaxations": 7}, "host_crystal": {"lattice": "relaxed in r²SCAN", "primitive_cell_Å": ["0.0000 2.7221 -2.7221", "-2.7221 -2.7221 0.0000", "0.0000 2.7221 2.7221"], "atoms_Å": ["Si -2.0415 0.6805 -2.0416", "Si -0.6805 2.0416 2.0416"], "static_permittivity_in_r2SCAN_xx_yy_zz": [11.7, 11.7, 11.7], "supercells": {"small": {"atoms": 64, "nearest_image_Å": 10.9}, "main": {"atoms": 216, "nearest_image_Å": 16.3, "matrix": [[-3, -6, -3], [-3, 0, 3], [-3, 0, -3]], "k_point": [0.23, -0.23, -0.25]}, "large": {"atoms": 512, "nearest_image_Å": 21.8}}}, "notes_on_the_results": {"notes_with_values_in_HSE06_unless_they_name_another_method": ["Pt_Si(0) has another spin within 0.1 eV, so its spin is undecided.", "Pt_Si(-1) has another spin within 0.1 eV, so its spin is undecided."]}, "run_times": ["search of many r²SCAN relaxations, four at a time, in the small cell, 9 runs (64 atoms): 232 to 1,046 s each on 16 vCPUs (AMD EPYC).", "r²SCAN relaxation, in the main cell, 17 runs: 70 to 438 s each on 8 vCPUs (AMD EPYC).", "HSE06 band edges, in the primitive cell (2 atoms): 7 s on 32 vCPUs (AMD EPYC).", "r²SCAN band edges, in the primitive cell, 2 runs (2 atoms): 6 to 14 s each on 32 vCPUs (AMD EPYC).", "HSE06 relaxation, in the main cell, 8 runs: 7 to 19 s each on one H100.", "r²SCAN single point, in the main cell on 2×2×2 k-points, 15 runs: 87 to 504 s each on 16 vCPUs (AMD EPYC).", "r²SCAN single point, in the main cell, 7 runs: 68 to 173 s each on 8 vCPUs (AMD EPYC).", "r²SCAN relaxation, in the large cell: 113 s on 32 vCPUs (AMD EPYC).", "r²SCAN relaxation, in the large cell, 5 runs: 9 to 16 s each on one H100."]}